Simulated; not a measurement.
{"formula": "CuIn2AsS2", "space_group": "I-4m2", "property": "lattice thermal conductivity", "of": {"temperature_K": 300}, "method": {"name": "the phonons' Boltzmann equation with three-phonon, four-phonon and isotope scattering but none by electrons, and wave-like tunnelling between branches, on forces from r²SCAN", "program": "The DFT code, phono3py 4.13 and FourPhonon 1.3, with our own scripts for the force constants", "known_error": "In our test of r²SCAN near 300 K on 44 crystals that are bonded in three dimensions, it lay typically 13% above single crystals' measured values and 50% above polycrystals', and one in ten was off by a factor of 2. None of those was a metal or a magnet, or held hydrogen."}, "notes": ["The crystal is taken as perfectly ordered, and any mixing of its elements on one kind of site, as in a solid solution, would usually lower the conductivity, and greatly if their masses differ widely.", "The conductivity is a mean over directions, for the perfect lattice as it is at 0 K, whether or not that survives to this temperature.", "The force constants were fitted to the forces in 156 randomly displaced supercells, without the long-range forces of Born charges, which need a gap.", "In r²SCAN the crystal has no gap, or one of under 0.1 eV. Heat that electrons carry, which is most of a good metal's, is left out, and so is their scattering of phonons. In our test, InAs, InSb and black phosphorus, whose calculated gaps are under 0.1 eV, came within 13% of their measured conductivities. Cu, TiC and θ-TaN came within 15% of the lattice's part in published calculations that have that scattering, but W was 4 times as high. Al was about 2 to 3.5 times as high as published even without it. TiN, HfN, TaC and NbC, which were checked for their high values, were 4 to 9 times as high as published lattice parts.", "The strongest bonds set the cubic forces' share, which says little of a loosely held atom.", "The carriers' medians are weighted by the heat that each mode carries, and that of the free path needn't be the product of the other two. These medians follow whichever modes still carry the heat, so more scattering can raise them.", "Branches are counted from the lowest at each wavevector.", "The phonons' mesh has 1,734 wavevectors, and a listed mode's share of the heat is that of all its equivalent wavevectors together. The modes nearest Γ also stand for the longer waves that the mesh misses, so their shares, and those of the lowest frequencies, depend on the mesh. The four-phonon rates are sampled at random, so the lifetime and share of a mode that is scattered mostly that way can be far off.", "Tunnelling between branches is in the conductivity, and is left out of the shares of the heat and of the medians.", "The grains' walls are taken to scatter every phonon. The values by axis within one grain have the bulk crystal's tunnelling.", "The heat capacity and the diffusivity too are the vibrations' alone.", "The supercells' electrons are smeared by 0.2 eV, which weakens any anomaly that comes from the Fermi surface.", "Wavevectors q are in the reciprocal axes of the conventional cell.", "The remaining notes are on the crystal's structure and ground state.", "r²SCAN puts Cu's and Ag's filled d levels too high, so such a compound's gap is typically 0.6 to 1.1 eV too narrow, and can close."], "structure": {"cell": {"a": 4.098, "c": 16.815}, "sites": [["Cu", "2a", 0, 0, 0], ["In", "4e", 0, 0, 0.345], ["As", "2c", 0, 0.5, 0.25], ["S", "4f", 0, 0.5, 0.5676]], "relaxed_in": "r²SCAN", "starting_structure": "a calculated one, made by putting other elements into a structure from the Materials Project or the Crystallography Open Database and relaxing it with the learned potential PET-OMat"}, "values": {"conductivity_W_per_m_K": 6.2, "conductivity_by_axis_W_per_m_K": {"a": 6.8, "b": 6.8, "c": 5.0}, "isotopically_pure_conductivity_W_per_m_K": 6.2, "conductivity_in_100_nm_grains_W_per_m_K": 2.9, "conductivity_by_axis_within_one_100_nm_grain_W_per_m_K": {"a": 3.6, "b": 3.6, "c": 1.7}, "frequency_below_which_heat_is_carried_in_100_nm_grains_cm-1": {"50%": 45, "90%": 88}, "percent_of_heat_by_the_lowest_three_branches_in_100_nm_grains": 73, "lattice_thermal_diffusivity_mm2_per_s": 3.8, "isochoric_heat_capacity_MJ_per_m3_K": 1.64, "heat_carriers": {"median_free_path_nm": 110, "median_speed_km_per_s": 2.1, "median_lifetime_ps": 55, "percent_of_heat_capacity_that_carries_half_the_heat": 0.72}, "frequency_below_which_heat_is_carried_cm-1": {"50%": 32, "90%": 65}, "percent_of_heat_by_frequency_cm-1": {"0 to 10": 2, "10 to 20": 19, "20 to 30": 23, "30 to 40": 20, "40 to 50": 16, "50 to 60": 8, "60 to 70": 3, "70 to 80": 2, "80 to 90": 2, "over 90": 5}, "percent_of_heat_by_branch": {"1": 37, "2": 31, "3": 18, "4": 3, "5": 2, "6": 1, "7 to 18": 7}, "modes_that_carry_the_most_heat": [{"branch": 2, "at": "q = (1/17, 0, 0)", "equivalent_wavevectors": 4, "frequency_cm-1": 12, "speed_km_per_s": 2.6, "lifetime_ps": 400, "percent_of_heat": 4.5}, {"branch": 3, "at": "q = (1/17, 0, 1/3)", "equivalent_wavevectors": 8, "frequency_cm-1": 37, "speed_km_per_s": 4.3, "lifetime_ps": 56, "percent_of_heat": 4.0}, {"branch": 2, "at": "q = (1/17, 0, 1/3)", "equivalent_wavevectors": 8, "frequency_cm-1": 18, "speed_km_per_s": 2.1, "lifetime_ps": 190, "percent_of_heat": 3.5}, {"branch": 3, "at": "q = (1/17, 0, 0)", "equivalent_wavevectors": 4, "frequency_cm-1": 23, "speed_km_per_s": 4.6, "lifetime_ps": 92, "percent_of_heat": 3.4}, {"branch": 3, "at": "q = (1/17, 1/17, 0)", "equivalent_wavevectors": 4, "frequency_cm-1": 29, "speed_km_per_s": 4.2, "lifetime_ps": 98, "percent_of_heat": 2.7}, {"branch": 1, "at": "q = (1/17, 0, 1/3)", "equivalent_wavevectors": 8, "frequency_cm-1": 16, "speed_km_per_s": 2.0, "lifetime_ps": 150, "percent_of_heat": 2.3}, {"branch": 1, "at": "q = (1/17, 0, 0)", "equivalent_wavevectors": 4, "frequency_cm-1": 8, "speed_km_per_s": 1.7, "lifetime_ps": 460, "percent_of_heat": 2.3}, {"branch": 3, "at": "q = (0, 0, 1/3)", "equivalent_wavevectors": 2, "frequency_cm-1": 26, "speed_km_per_s": 3.9, "lifetime_ps": 110, "percent_of_heat": 2.2}], "heat_capacity_weighted_anharmonic_linewidth_percent_of_frequency": 2.4, "cubic_forces_at_classical_thermal_displacements_percent_of_harmonic": 21, "four_phonon_percent_of_heat_carrying_phonons_scattering": 19, "tunnelling_percent_of_conductivity": 1}, "ground_state": {"method": "r²SCAN", "program": "dft", "energy_above_hull_meV_per_atom": 34, "magnetic_order": "none"}, "notes_on_the_results": {"notes": ["The conductivity would be 25% higher without four-phonon scattering, and unchanged in the relaxation-time approximation.", "Our own correction for the longest sound waves, which phono3py's mesh samples poorly, gives 14% of the conductivity.", "Tunnelling isn't calculated again for the mean values without four-phonon scattering, with one isotope of each element and in grains, but is held at 0.09 W/(m K).", "By the fitted force constants, the lowest optical mode at Γ is 49 cm⁻¹, moving the atoms mostly perpendicular to c, with 58% of its kinetic energy on In, 17% on As and 16% on Cu; and the lowest mode of the waves that double the cell, at q = (1/2, 0, 1/2), is 36 cm⁻¹, moving the atoms mostly perpendicular to c, with 64% of its kinetic energy on In and 35% on As. Under 40 cm⁻¹ the fit can be off by tens of cm⁻¹, and can hide a weak instability.", "A separate calculation of its harmonic spectrum, by frozen waves, found no imaginary mode at its own wavevectors."]}, "run_times": {"this_property": ["Drawing of randomly displaced supercells: 1 s on 4 vCPUs (AMD EPYC).", "r²SCAN single point, 156 runs: from 8 s (18 atoms, 45 k-points) to 52 s (30 atoms, 4×4×4 k-mesh) on 16 vCPUs, summing to 49 min.", "r²SCAN single point, 4 runs (18 atoms, 36 k-points): 26 to 37 s each on 4 vCPUs (AMD EPYC), summing to 2.2 min.", "phono3py and FourPhonon, phonon Boltzmann transport with three-phonon scattering and randomly sampled four-phonon processes, after a fit of force constants to given forces (6 atoms, 1,734 three-phonon q-points): 4.7 min on 16 vCPUs (AMD EPYC).", "Together these used 14 vCPU-hours."]}}